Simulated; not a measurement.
{"formula": "Zr2Co3Sn2", "space_group": "R3m", "property": "plasma frequency and Fermi velocity", "method": {"name": "r²SCAN", "program": "The DFT code and BoltzTraP2 26.3.1", "known_error": "In our tests on 28 metals, its plasma frequencies missed the measured ones by 13% in the median and were mostly too high, most of all in the magnets Fe and FeSn, at 1.7 and 2.6 times the measured."}, "notes": ["BoltzTraP2 interpolated the bands from 241 irreducible k-points. The sums over the Fermi surface are at 300 K, without spin–orbit coupling, averaged over magnetic domains. The plasma frequency is Drude's, unscreened. All electrons are taken to have one mean free path λ, which isn't calculated. Correlations that make electrons heavier are left out.", "These are the figures of the magnetic order that is given, and can change much with that order.", "The remaining notes are on the crystal's structure and ground state.", "r²SCAN puts the magnetic metals Cr, Fe and Co too low in energy beside many of their compounds, so one that has been made can seem unstable, most of all where that element is among its competing phases.", "r²SCAN can give a metal moments that are too large, or that the real one lacks, and can choose the wrong order."], "caution": "The crystal's structure or ground state is in some doubt; see the notes after the results.", "values": {"plasma_frequency_eV": 1.96, "rms_fermi_velocity_1e5_m_per_s": 1.94, "resistivity_times_mean_free_path_1e-16_ohm_m2": 27.3, "lowest_plasma_frequency_eV": 1.83, "highest_plasma_frequency_eV": 2.02, "resistivity_times_mean_free_path_along_best_axis_1e-16_ohm_m2": 25.8, "resistivity_times_mean_free_path_along_worst_axis_1e-16_ohm_m2": 30.8}, "structure": {"cell": {"a": 4.381, "c": 21.365}, "sites": [["Zr", "3a", 0, 0, 0], ["Zr", "3a", 0, 0, 0.4923], ["Co", "3a", 0, 0, 0.1237], ["Co", "3a", 0, 0, 0.619], ["Co", "3a", 0, 0, 0.8722], ["Sn", "3a", 0, 0, 0.2494], ["Sn", "3a", 0, 0, 0.7445]], "relaxed_in": "r²SCAN", "starting_structure": "a calculated one from the Open Quantum Materials Database"}, "ground_state": {"method": "r²SCAN", "program": "dft", "energy_above_hull_meV_per_atom": 16, "magnetic_order": "antiferromagnetic"}, "notes_on_the_results": {"notes": ["The plasma frequency is 2.02 eV in the ab plane and 1.83 along c, with a root mean square of 1.96. On their own k-mesh, these sums have 0.66 states per eV and atom at the Fermi level.", "The resistivity times λ is 25.8 × 10⁻¹⁶ Ω m² in the ab plane and 30.8 along c, with a harmonic mean of 27.3.", "The remaining notes are on the crystal's structure and ground state.", "In its magnetic order, a distortion strains the crystal by up to 0.6% and shifts atoms by up to 0.03 Å, which is averaged out in the structure that is given."]}, "run_times": {"this_property": ["r²SCAN single point with band energies, 3 runs (14 atoms, 432 k-points, spin-polarised): from 68 s (bands at 100 k-points) to 2.1 min (bands at 320 k-points) on 16 vCPUs (AMD EPYC), summing to 4.7 min.", "BoltzTraP2, band interpolation and Boltzmann transport, 2 runs (14 atoms, 12 bands): 3 s (100 irreducible k-points) and 3 s (241 irreducible k-points) on 4 vCPUs (AMD EPYC).", "Together these used 76 vCPU-minutes."]}}